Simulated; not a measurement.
{"formula": "AgCoIrO6", "space_group": "P-31c", "property": "Bader charges", "method": {"name": "r²SCAN+U (U = 2.3 eV on Co), with Bader's analysis of the density", "program": "our DFT code", "known_error": "In our tests on over 100 crystals, our DFT code's and VASP's mean charges of an element differed by 0.01 e in the median, and by about 0.3 e at most, in perchlorates, where our DFT code's match a calculation with all the electrons."}, "notes": ["A Bader charge is not an oxidation state: in a salt it's usually smaller, and in an alloy it also counts how the atoms share the space.", "Our own script averages the atoms' charges, and gives any maximum of the density on a bond between two like atoms of a non-metal or metalloid to those atoms.", "Electrons between the atoms, as in an electride, count as an atom's unless the density has a maximum there.", "The values leave out spin–orbit coupling.", "The remaining notes are on the crystal's structure and ground state.", "The magnetic orders were compared without spin–orbit coupling, which is strong on Ir, and can change which is lowest.", "r²SCAN+U can choose the wrong magnetic order, or give one to a crystal that really has none."], "caution": "The crystal's structure or ground state is in some doubt; see the notes after the results.", "structure": {"cell": {"a": 4.995, "c": 9.121}, "sites": [["Ag", "2b", 0, 0, 0], ["Co", "2c", "1/3", "2/3", 0.25], ["Ir", "2d", "2/3", "1/3", 0.25], ["O", "12i", 0.0034, 0.3752, 0.1362]], "relaxed_in": "r²SCAN+U (U = 2.3 eV on Co)", "starting_structure": "a calculated one from the Alexandria database"}, "values": {"mean_charges_e": {"Ag": 1.16, "Co": 1.57, "Ir": 2.34, "O": -0.85}, "mean_basin_volumes_Å3": {"Ag": 14.3, "Co": 6.9, "Ir": 10.3, "O": 11.2}}, "ground_state": {"method": "r²SCAN+U", "program": "our DFT code", "energy_above_hull_meV_per_atom": 89, "magnetic_order": "antiferromagnetic", "kind_of_order_is_decided_in_this_method": false}, "notes_on_the_results": {"notes": ["The remaining notes are on the crystal's structure and ground state.", "The magnetic order is undecided, since the lowest states are too close to rank with confidence.", "In its magnetic order, a distortion shifts atoms by up to 0.02 Å, which is averaged out in the structure that is given.", "The crystal comes out as a metal with its U, which suits insulators: a U favours moments, and an order of charges or orbitals that would open a gap can be missed."]}, "run_times": {"this_property": ["Our DFT code, r²SCAN+U single point with Bader charges (36 atoms, 300 k-points, spin-polarised): 5.1 min on 16 vCPUs (Intel Xeon)."]}}